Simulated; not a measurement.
{"formula": "NdCrOS2", "space_group": "C2/m", "property": "electronic permittivity and Born charges", "method": {"name": "HSE06 perturbation theory, with the ions held, on the structure from r²SCAN, in its magnetic order", "program": "our DFT code", "known_error": "In our tests of HSE06 on 15 magnetic insulators, beside four in which it gave no value or didn't finish, the electronic permittivity was typically 6% from the measured one, and no crystal's mean error was much over 10%, except in two compounds of Eu, whose values were 20 and 51% too high, but no tested crystal had 4f in the core."}, "notes": ["The structure's stability wasn't tested in HSE06.", "The remaining notes are on the crystal's structure and ground state.", "Nd is calculated as trivalent, with its 4f electrons held in the core, so their moment and levels are left out. Its PAW file is pslibrary's, regenerated with an added f projector that was set by agreement with VASP.", "r²SCAN can choose the wrong magnetic order, or give one to a crystal that really has none."], "caution": "Some of these results are doubtful; see the notes after them.", "structure": {"cell": {"a": 11.519, "b": 3.694, "c": 7.926, "beta": 89.95}, "sites": [["Nd", "4i", 0.2345, 0, 0.707], ["Cr", "2a", 0, 0, 0], ["Cr", "2d", 0, 0.5, 0.5], ["O", "4i", 0.335, 0, 0.4401], ["S", "4i", 0.0438, 0, 0.3018], ["S", "4i", 0.3645, 0, 0.0296]], "relaxed_in": "r²SCAN", "starting_structure": "a measured one from the Crystallography Open Database"}, "values": {"electronic_permittivity": null, "refractive_index": null, "principal_refractive_indices": null, "birefringence": null, "reflectance_below_the_gap": null, "electronic_polarisability_Å3_per_formula_unit": null, "electronic_permittivity_tensor": null, "born_charges_e": null}, "ground_state": {"method": "r²SCAN", "program": "our DFT code", "energy_above_hull_meV_per_atom": 0, "magnetic_order_without_4f_moments": "ferromagnetic", "kind_of_order_is_decided_in_this_method": false}, "notes_on_the_results": {"notes": ["The numbers that follow are only as calculated, and are too unsure to count as results. The response to a field didn't converge with the k-points of our usual mesh, and a run on a finer one gave no result.", "Electronic permittivity ε∞, with the ions held: 8.21 along b, and from 6.56 to 7.41 in the plane of a and c, with a mean of 7.39. Well below the gap and above the vibrations, the mean gives a refractive index of 2.719, and the birefringence is 0.304.", "Born charges in e, as means over directions: Nd +4.22, Cr1 +2.55 (principal values +1.59, +2.66 and +3.40), Cr2 +2.87 (principal values +2.50, +2.78 and +3.33), O −2.75 (principal values −3.26, −2.52 and −2.47), S1 −1.95 (principal values −2.44, −1.88 and −1.52), S2 −2.24 (principal values −3.02, −2.20 and −1.50).", "Where the gap without exact exchange is narrow or closed, as it is here, HSE06's electronic permittivity can be far off.", "The remaining notes are on the crystal's structure and ground state.", "The magnetic order is undecided, since the lowest states are too close to rank with confidence.", "The gap depends on the order: in r²SCAN and on the same k-points, another state, with opposed spins and no net moment, has a gap that is 0.07 eV wider.", "Without a U, the gap in r²SCAN of a compound with moments on an open d shell can be several times too narrow."]}, "run_times": {"this_property": ["Our DFT code, HSE06 single point (10 atoms, 48 k-points, spin-polarised): 2.0 min on 16 vCPUs (AMD EPYC).", "Our DFT code, HSE06 DFPT permittivity and Born charges with their ground state (10 atoms, 48 k-points, spin-polarised): 16 min on 32 vCPUs (AMD EPYC).", "Our DFT code, PBEsol+U single point, 12 runs (10 atoms, spin-polarised): from 6 s (30 k-points, light settings) to 25 s (48 k-points) on 4 vCPUs (AMD EPYC), summing to 2.4 min.", "Our DFT code, PBEsol+U single point (10 atoms, 588 k-points, spin-polarised): 30 s on 16 vCPUs (AMD EPYC).", "Our DFT code, PBEsol+U search for the lowest filling of the orbitals, 2 runs (10 atoms, 24 k-points, spin-polarised, light settings): 6 to 10 s each on 4 vCPUs (AMD EPYC).", "Our DFT code, PBEsol+U single point with band energies, 3 runs (10 atoms, 588 k-points, spin-polarised): from 30 s (bands at 10 k-points) to 42 s (bands at 357 k-points) on 16 vCPUs, summing to 1.8 min.", "Our DFT code, HSE06 DFPT permittivity and Born charges with their ground state, unfinished (10 atoms, 225 k-points, spin-polarised): 10 h on 32 vCPUs (AMD EPYC).", "Together these used 330 vCPU-hours."]}}